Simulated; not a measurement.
{"formula": "Rb3PrBi2S6", "space_group": "C2/m", "property": "orbital make-up of the electronic states", "method": {"name": "r²SCAN+rVV10, with Löwdin's projections of the states", "program": "our DFT code", "known_error": "In our tests on 61 crystals, our DFT code and VASP agreed within 0.05 eV on a centre and 1 point on a share nine times in ten, but another choice of orbitals often changes a share by 10 to 60% of itself, and typically moves a centre by 0.1 eV, or by 0.3 for an early metal's d and 0.7 for a metal's p."}, "notes": ["Our DFT code projects the states on free atoms' orbitals, made orthogonal by Löwdin's method, and our own script averages over energy, so counts and shares are approximate.", "A shell's centre is the mean energy of the middle 80% of its filled states, over all its element's atoms, and its marks are the means around their 10% and 90% points. Its count includes its share of the bonds, so a formally empty shell has one too.", "Energies are from the valence-band top, and states are counted down to −17 eV. A shell may have gaps between its marks, so its centre is a mean and needn't be a level. Weight in a distant band can pull a mark far out, and the centre too.", "The shares of the highest filled and the lowest empty state are means over any states that are degenerate with them. Those within 0.3 eV can differ, since a flatter band nearby can outweigh that state.", "The rest of the states lies in shells that aren't named, such as most elements' outer s, or in no orbital, as between the atoms. Most metals' empty p shells aren't projected on, so their neighbours' counts and shares take in part of that weight.", "The d shell of Pr is wide enough to take in part of the neighbours' states, so its weight in the filled states can be too high.", "These states are calculated without spin–orbit coupling, which would split Bi 6p and Rb 4p.", "The remaining notes are on the crystal's structure and ground state.", "Pr is calculated as trivalent, with its 4f electrons held in the core, so their moment and levels are left out. Its PAW file is pslibrary's, regenerated with an added f projector that was set by agreement with VASP.", "Without spin–orbit coupling, the gap in r²SCAN+rVV10 of a compound of Pb, Bi or Po can be far wider than the real one, as it is in PbTe and Bi₂Te₃.", "With spin–orbit coupling a gap in r²SCAN+rVV10 is usually too narrow, so it needn't be nearer the real one than the gap without.", "The ground state's values with spin–orbit coupling are our DFT code's without it, plus the changes that VASP finds in r²SCAN, since our DFT code can't add it with our PAW files that hold 4f electrons in the core."], "caution": "The crystal's structure or ground state is in some doubt; see the notes after the results.", "structure": {"cell": {"a": 7.222, "b": 12.511, "c": 8.009, "beta": 107.52}, "sites": [["Rb", "2a", 0, 0, 0], ["Rb", "4g", 0, 0.333, 0], ["Pr", "2d", 0, 0.5, 0.5], ["Bi", "4h", 0, 0.1667, 0.5], ["S", "4i", 0.2309, 0, 0.7023], ["S", "8j", 0.2357, 0.3317, 0.7023]], "relaxed_in": "r²SCAN+rVV10", "starting_structure": "a calculated one from the Alexandria database"}, "values": {"filled_shells": {"Rb 4p": {"electrons_per_atom": 6.0, "centre_eV": -10.3, "lower_mark_eV": -10.7, "upper_mark_eV": -10.1}, "Pr 5d": {"electrons_per_atom": 1.8, "centre_eV": null, "lower_mark_eV": null, "upper_mark_eV": -0.6}, "Bi 6s": {"electrons_per_atom": 2.0, "centre_eV": -9.47, "lower_mark_eV": -12.8, "upper_mark_eV": -2.5}, "Bi 6p": {"electrons_per_atom": 2.1, "centre_eV": null, "lower_mark_eV": null, "upper_mark_eV": -2.1}, "S 3p": {"electrons_per_atom": 4.9, "centre_eV": -1.53, "lower_mark_eV": -3.3, "upper_mark_eV": -0.5}}, "shares_within_0.3_eV_of_the_valence_band_top_percent": {"S 3p": 82, "Bi 6s": 12, "Pr 5d": 3, "the rest": 3}, "shares_within_0.3_eV_of_the_conduction_band_bottom_percent": {"Bi 6p": 58, "S 3p": 19, "Pr 5d": 1, "the rest": 22}, "shares_of_the_highest_filled_state_percent": {"S 3p": 84, "Bi 6s": 13, "the rest": 3}, "shares_of_the_lowest_empty_state_percent": {"Bi 6p": 55, "S 3p": 19, "the rest": 26}}, "ground_state": {"method": "r²SCAN+rVV10", "program": "our DFT code", "energy_above_hull_meV_per_atom": 0, "magnetic_order_without_4f_moments": "none"}, "notes_on_the_results": {"notes": ["Part of Pr 5d lies far down, among the s bands, which pull its lower mark down to −11.5 eV, and can pull its centre too, which comes out at −2.91 eV, so neither is given as a value.", "Part of Bi 6p lies far down, among the s bands, which pull its lower mark down to −11.1 eV, and can pull its centre too, which comes out at −3.72 eV, so neither is given as a value.", "The highest energy at which Rb 4p holds most of the states is −9.91 eV, with no empty range between that and the next filled states.", "The remaining notes are on the crystal's structure and ground state.", "The ground state's band edges weren't searched for again with spin–orbit coupling, so its gap with that may be too wide."]}, "run_times": {"this_property": ["Our DFT code, r²SCAN+rVV10 single point with density of states (12 atoms, 4×4×4 k-mesh, 648-point k-mesh for the density of states): 59 s on 16 vCPUs (Intel Xeon)."]}}